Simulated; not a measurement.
{"formula": "USi2", "space_group": "I4_1/amd", "property": "magnetic ground state among collinear orders", "method": {"name": "r²SCAN", "program": "dft", "known_error": "On compounds of Ce, Yb and the actinides in our tests, it told rightly whether a magnet has a net moment or is an antiferromagnet in 29 of 41, and gave moments to 30 of 43 that have no magnetic order."}, "notes": ["The moments are spins alone, and a site's is that within a sphere whose radius is about 0.4 of its atom's shortest bond.", "The values with spin–orbit coupling rest on a further run, with no atom moved and the spins started along c. All the others leave it out. A small change in an actinide's spin doesn't show that the coupling matters little.", "A real form can lie above another if it is made at high pressure or temperature. DFT can also misrank two forms, as r²SCAN puts rutile above anatase, and hcp Co above bcc.", "A partly filled 5f shell has several states in r²SCAN, and a calculation can end in one that is up to 0.1 eV per atom above the lowest, with another gap and another ranking of the magnetic orders. In our tests, r²SCAN's volumes for metals with moments on uranium ran from 4% too small to 7% too large.", "The moments on uranium are the spins alone, without the orbital moment, which opposes the spin and is usually as large or larger. The real moments on uranium, and their order, may be quite different, and in many such metals they vanish.", "DFT can miss strong correlation in the 5f bands of uranium, so the real states at the Fermi level may be quite different.", "r²SCAN can give a metal moments that are too large, or that the real one lacks, and can choose the wrong order."], "caution": "Some of these results are doubtful; see the notes after them.", "values": {"magnetic_order": "antiferromagnetic", "kind_of_order_is_decided_in_this_method": false, "net_moment_μB_per_formula_unit": 0.0, "site_moments_μB": {"U": [2.15, -2.15]}, "with_spin_orbit": {"sizes_of_spin_moments_μB": {"U": 1.91}}, "without_it_on_the_same_k_points": {"sizes_of_spin_moments_μB": {"U": 2.15}}, "list_of_orders_from_another_structure_or_filling": [{"order": "the ground state's order (spins opposed in half of the U–U pairs at 3.94 Å, 1/4 at 4.13 Å and half at 5.57 Å)", "energy_meV_per_magnetic_atom": -22}, {"order": "parallel spins", "energy_meV_per_magnetic_atom": 0}, {"order": "spins opposed in all of the U–U pairs at 3.94 Å, half at 4.13 Å and none at 5.57 Å", "energy_meV_per_magnetic_atom": 2.4}, {"order": "spins opposed in half of the U–U pairs at 3.94 Å, 3/4 at 4.13 Å and all at 5.57 Å", "energy_meV_per_magnetic_atom": 2.9}]}, "structure": {"origin_choice": 2, "cell": {"a": 3.949, "c": 14.396}, "sites": [["U", "4a", 0, 0.75, 0.125], ["Si", "8e", 0, 0.25, 0.2929]], "relaxed_in": "r²SCAN", "starting_structure": "a calculated one from the Materials Project"}, "ground_state": {"method": "r²SCAN", "program": "dft", "energy_above_hull_meV_per_atom": 11}, "notes_on_the_results": {"notes": ["By their coarse meshes of k-points, the list's energies can be several meV off.", "The crystal lies 11 meV per atom above another structure of this formula, a measured one (COD 1539905) in space group P6/mmm.", "The magnetic order is undecided, since the lowest states are too close to rank with confidence. One of them has a net moment of 2.4 μB per formula unit, and the values are for another. Spins are opposed in half of the U–U pairs at 3.95 Å and in 1/4 at 4.10 Å. The spins form (112) layers 2.6 Å apart, two up and two down.", "This is the lowest state found from eight collinear starts. The list's distances and energies, per U, are from rougher runs with fewer k-points, on the structure to which parallel spins first relaxed. With the two compared states relaxed and with the full k-points, this state lies 2.0 meV per U below parallel spins. The list leaves out further states, from +14.1 up.", "Parallel spins gain 28 meV per U by a distortion that changes the crystal's symmetry, to which an opposed order led, and the comparison allows for that. Much of that gain may come from another filling of the f orbitals, and not from the atoms' moves.", "In its magnetic order, a distortion strains the crystal by up to 1.1% and shifts atoms by up to 0.02 Å, which is averaged out in the structure that is given.", "The list is from before parallel spins gained 28 meV per U, so its differences hold much of that gain, and aren't couplings of the spins."]}}